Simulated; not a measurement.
{"material": "amorphous SiO₂/largely crystalline HfO₂ with an oxide layer of 50% In and 50% Nb, at 10.9×10¹⁴ cations/cm²", "family": "thinner and thicker dipole layers between amorphous silica and largely crystalline hafnia", "design": {"dopant": "Nb", "codopant": "In", "share": 50, "cations": 12}, "added_cations_1e14_per_cm2": {"In": 5.44, "Nb": 5.44}, "method": "Learned potentials made this structure. NEP89 quenched the two films, and PET-MAD relaxed them, and then, with every mass set to 25 u, melted the middle of the stack at 5000 K, held it at 3200 K for 4.5 ps, cooled it to 1400 K in 9 ps and then to 100 K, and relaxed it. r²SCAN at 500 eV (PAW, Γ point, dipole correction) then relaxed it for up to 12 steps, towards 0.12 eV/Å. Atoms tagged 0 stayed where the potentials put them, and those tagged 2 moved as one body. The undoped stacks' and crystalline oxides' values were calculated beforehand in the DFT code, with the same PAW files. A threshold shift is the vacuum step of a blank, which is the same stack with a layer of HfO₂, less this stack's. The blank's layer has as many cations as this one. What HSE06 adds to the blank is taken from a blank with eight. No cell was tested for whether bonds still join the silica to the hafnia.", "check_against_measurements": "At this dose the method failed its check. With La, Al and Y, mean shifts from the blank were 0.37 V off, where predicting no shift gives 0.29, though the three came out in the measured order. From the stack with no layer, which wasn't the check's zero, they were 0.20 V off. The measured values were interpolated or scaled from other doses, and the other elements and quantities are unchecked at this one. No measured shift was compared for In. No measured shift was compared for Nb.", "limits": "There is no silicon channel, gate metal or fixed charge, and the layer was put at the interface by hand. The potentials have no explicit long-range electrostatics. PET-MAD's energies favour large dipoles more than r²SCAN's do, so it probably exaggerates differences between layers. The slab's free faces can set its gap. The melt's height is fixed by an assumed volume for each oxide, which the added thickness mostly repeats.", "note": "This is one small glass. Its step scatters from glass to glass by 0.6 to 1.2 V, depending on the layer, so only the mean of many is a prediction. A state's shares are as the DFT code divides it among the atoms, and another division would give other shares.", "zero_of_the_shifts": "The blank only adds HfO₂ to HfO₂, which should shift nothing, yet its vacuum step lies 0.41 ± 0.05 V from that of the stack with no layer, for an unknown cause. So the zero of these shifts is unsure by about that much, and those from the blank were mostly more negative than the measured ones. This layer's mean shift is negative from the blank and positive from the stack with no layer, so the calculation doesn't show which way it moves a threshold.", "threshold_shift_of_all_cells_V": {"mean": -0.185, "standard_error": 0.071, "cells": 127, "mean_from_the_stack_with_no_layer": 0.226}, "r2SCAN": {"vacuum_step_hafnia_less_silica_eV": -1.828, "slab_gap_eV": 3.088, "highest_filled_state_shares": {"O": 0.96, "Si": 0.03, "Hf": 0.0, "In": 0.01, "Nb": 0.0}, "lowest_empty_state_shares": {"O": 0.37, "Si": 0.0, "Hf": 0.05, "In": 0.13, "Nb": 0.45}, "threshold_shift_V": 1.084, "largest_force_left_eV_per_angstrom": 0.409, "dopants": {"In": {"effective_coordination_number": 4.63, "oxygen_bond_angstrom": 2.125, "share_of_its_oxygens_on_Si": 0.35, "share_of_its_oxygens_on_Hf": 0.43}, "Nb": {"effective_coordination_number": 4.78, "oxygen_bond_angstrom": 1.932, "share_of_its_oxygens_on_Si": 0.16, "share_of_its_oxygens_on_Hf": 0.66}}, "Si_O_Si_bridges": 42, "oxygens_on_one_Si": 12, "O_O_bonds": 0}, "structure_from_the_learned_potentials": {"cell_angstrom": [10.5, 10.5, 30.0], "elements": "O O O Si O Si O Si O O O Si Si O Si O Si O O Si O O O Si Si O O O Si Si O Si O Si O Si O Si O Si O O Si O Si O O O O Si O O O O O O O O O O Si O Si O Si O O O O O Si O Hf Hf O Hf O O O O O O Hf O Hf Hf O Hf O Hf O O O O O Hf Hf Hf O O Hf O Hf O O O O Hf Hf O O O Hf O O O Hf O O Hf O O O Hf O O O O O O Hf O Hf O O O Hf O O Hf O O Hf O In O O O In O O O Nb O O O O O Nb O O In O O Nb In O O O Nb In Nb O O O O In O O Nb", "tags": "111010011010001111101001000000111001010101100100101101010011110010001110222112122122121111221112111212121121212122121122212221212111212212121221111111111111111111111111111111111111", "positions_angstrom": [[10.371, 9.389, 9.555], [4.091, 8.818, 11.459], [4.72, 0.244, 9.623], [3.048, 6.274, 8.25], [2.676, 5.767, 9.775], [3.704, 4.766, 5.785], [3.866, 1.414, 7.296], [3.679, 10.216, 10.729], [9.959, 0.492, 11.644], [5.513, 8.206, 5.17], [3.291, 1.418, 14.472], [8.765, 9.824, 6.103], [5.03, 0.634, 8.112], [2.208, 0.648, 5.347], [9.877, 9.482, 11.094], [6.583, 8.077, 12.55], [5.634, 7.168, 8.808], [6.264, 8.29, 9.773], [8.451, 1.561, 9.682], [8.962, 6.721, 6.294], [1.496, 4.866, 12.08], [8.94, 5.704, 7.574], [10.147, 10.12, 5.259], [0.923, 4.233, 13.476], [7.987, 1.631, 8.09], [7.657, 6.452, 5.324], [0.04, 3.918, 8.731], [5.44, 9.821, 7.221], [5.764, 9.775, 5.614], [8.961, 4.293, 8.371], [3.893, 4.064, 11.592], [7.234, 8.091, 11.059], [0.723, 1.37, 8.903], [3.611, 1.467, 5.695], [2.461, 5.691, 5.182], [2.526, 4.56, 10.847], [8.666, 0.412, 7.293], [1.687, 1.58, 14.748], [1.766, 6.825, 7.429], [1.037, 10.283, 8.91], [6.324, 6.992, 7.368], [8.055, 4.346, 9.696], [4.431, 1.027, 13.409], [6.371, 1.542, 8.163], [6.106, 6.777, 5.762], [7.978, 2.654, 15.74], [8.414, 3.063, 7.441], [5.112, 5.533, 5.359], [2.309, 10.055, 9.896], [1.471, 6.856, 5.82], [5.815, 5.765, 9.659], [10.28, 2.87, 11.005], [4.819, 0.511, 5.019], [9.887, 4.668, 13.829], [8.879, 8.308, 6.699], [3.705, 0.774, 11.965], [3.632, 4.993, 7.406], [3.628, 3.132, 5.373], [8.281, 9.26, 11.015], [8.101, 2.23, 12.375], [9.076, 1.788, 11.198], [9.418, 5.867, 19.278], [1.202, 9.896, 5.765], [1.726, 8.403, 5.286], [7.108, 5.308, 10.546], [1.096, 9.805, 7.369], [4.09, 7.516, 8.449], [7.354, 10.024, 5.286], [6.695, 4.582, 11.948], [2.174, 3.22, 10.025], [0.676, 2.784, 9.665], [10.402, 6.494, 5.552], [3.868, 9.489, 24.547], [9.125, 9.484, 24.56], [5.015, 0.736, 24.981], [2.576, 9.324, 20.769], [1.38, 4.359, 21.252], [0.089, 2.484, 23.163], [0.91, 9.524, 19.437], [5.34, 5.988, 23.162], [5.011, 4.238, 24.977], [7.031, 5.412, 14.534], [3.864, 5.985, 24.547], [7.871, 2.484, 22.977], [5.334, 7.579, 19.53], [1.206, 0.736, 23.445], [6.669, 4.156, 21.285], [10.399, 7.706, 19.291], [6.901, 2.773, 18.999], [8.035, 5.955, 20.845], [0.092, 9.485, 23.164], [7.866, 5.987, 22.976], [1.52, 0.739, 21.283], [8.51, 10.378, 19.2], [3.854, 0.486, 20.629], [1.201, 7.734, 23.441], [5.278, 4.189, 19.423], [0.267, 4.328, 19.54], [6.688, 7.687, 21.333], [2.575, 0.74, 24.92], [5.62, 5.788, 16.191], [10.268, 7.73, 24.975], [2.791, 5.973, 20.958], [5.01, 7.736, 24.978], [5.697, 7.506, 17.42], [6.722, 0.891, 21.247], [7.829, 0.736, 24.938], [2.941, 4.024, 16.264], [3.865, 2.485, 24.549], [2.765, 8.248, 13.948], [2.614, 5.982, 22.958], [9.375, 0.996, 21.143], [1.202, 4.234, 23.442], [2.62, 9.496, 22.96], [1.134, 2.631, 13.593], [5.346, 9.488, 23.168], [8.084, 2.567, 20.846], [3.944, 7.739, 21.08], [2.571, 4.237, 24.916], [9.123, 2.481, 24.559], [0.086, 5.983, 23.159], [9.081, 8.262, 17.84], [7.826, 7.736, 24.933], [6.456, 4.236, 23.459], [10.268, 4.232, 24.977], [4.734, 4.226, 17.355], [2.618, 2.483, 22.959], [4.236, 2.379, 19.228], [2.572, 7.738, 24.91], [9.086, 7.934, 20.76], [7.738, 9.525, 20.888], [1.798, 2.405, 16.147], [9.12, 5.982, 24.558], [6.524, 0.209, 17.318], [7.825, 4.235, 24.933], [7.875, 9.493, 22.977], [10.48, 0.854, 19.518], [10.272, 0.733, 24.98], [3.979, 5.899, 19.219], [6.46, 0.737, 23.462], [5.534, 7.573, 14.853], [5.345, 2.486, 23.169], [6.455, 7.737, 23.459], [9.827, 4.388, 17.018], [7.762, 7.464, 14.217], [0.15, 8.488, 12.062], [4.488, 6.254, 12.776], [7.961, 6.635, 10.918], [5.741, 9.294, 16.015], [6.518, 5.912, 19.514], [0.934, 7.317, 17.183], [4.509, 4.476, 14.792], [4.413, 8.05, 13.193], [3.285, 8.364, 18.723], [0.882, 0.208, 14.72], [7.195, 4.918, 17.198], [1.408, 6.256, 19.477], [5.075, 10.119, 14.003], [2.91, 2.222, 20.731], [9.437, 2.715, 19.01], [1.387, 7.732, 21.365], [8.114, 3.615, 13.831], [7.817, 9.19, 15.53], [9.829, 7.457, 14.671], [8.247, 3.45, 17.359], [5.667, 0.864, 19.231], [1.481, 2.429, 19.464], [1.888, 4.772, 17.718], [3.859, 4.045, 20.956], [5.066, 4.347, 12.986], [0.759, 8.859, 13.938], [8.519, 9.912, 17.256], [6.117, 9.394, 19.616], [9.258, 4.22, 21.065], [5.337, 2.403, 13.261], [9.951, 0.515, 17.306], [0.03, 5.884, 15.79], [3.52, 6.283, 16.32], [1.685, 4.936, 14.78], [2.61, 6.784, 17.835]]}, "structure_after_r2SCAN": {"cell_angstrom": [10.5, 10.5, 30.0], "elements": "O O O Si O Si O Si O O O Si Si O Si O Si O O Si O O O Si Si O O O Si Si O Si O Si O Si O Si O Si O O Si O Si O O O O Si O O O O O O O O O O Si O Si O Si O O O O O Si O Hf Hf O Hf O O O O O O Hf O Hf Hf O Hf O Hf O O O O O Hf Hf Hf O O Hf O Hf O O O O Hf Hf O O O Hf O O O Hf O O Hf O O O Hf O O O O O O Hf O Hf O O O Hf O O Hf O O Hf O In O O O In O O O Nb O O O O O Nb O O In O O Nb In O O O Nb In Nb O O O O In O O Nb", "tags": "111010011010001111101001000000111001010101100100101101010011110010001110222112122122121111221112111212121121212122121122212221212111212212121221111111111111111111111111111111111111", "positions_angstrom": [[10.425, 9.308, 9.605], [3.877, 8.986, 11.355], [4.745, 0.287, 9.629], [3.048, 6.274, 8.25], [2.613, 5.749, 9.741], [3.704, 4.766, 5.785], [3.866, 1.414, 7.296], [3.592, 10.421, 10.671], [10.031, 0.472, 11.594], [5.513, 8.206, 5.17], [3.082, 1.452, 14.399], [8.765, 9.824, 6.103], [5.03, 0.634, 8.112], [2.208, 0.648, 5.347], [10.022, 9.416, 11.182], [6.318, 8.272, 12.332], [5.639, 7.206, 8.788], [6.382, 8.362, 9.639], [8.41, 1.492, 9.67], [8.962, 6.721, 6.294], [1.31, 4.838, 11.975], [8.94, 5.704, 7.574], [10.147, 10.12, 5.259], [0.654, 4.234, 13.338], [7.987, 1.631, 8.09], [7.657, 6.452, 5.324], [0.04, 3.918, 8.731], [5.44, 9.821, 7.221], [5.764, 9.775, 5.614], [8.961, 4.293, 8.371], [3.802, 4.182, 11.618], [7.222, 8.116, 10.997], [0.545, 1.378, 8.861], [3.611, 1.467, 5.695], [2.461, 5.691, 5.182], [2.446, 4.552, 10.822], [8.666, 0.412, 7.293], [1.511, 1.671, 14.764], [1.766, 6.825, 7.429], [0.954, 10.314, 8.885], [6.324, 6.992, 7.368], [8.032, 4.376, 9.678], [4.264, 1.238, 13.334], [6.371, 1.542, 8.163], [6.106, 6.777, 5.762], [7.565, 3.011, 15.552], [8.414, 3.063, 7.441], [5.112, 5.533, 5.359], [2.272, 10.288, 9.797], [1.471, 6.856, 5.82], [5.774, 5.823, 9.662], [10.174, 2.858, 10.988], [4.819, 0.511, 5.019], [9.582, 4.623, 13.642], [8.879, 8.308, 6.699], [3.614, 1.015, 11.86], [3.632, 4.993, 7.406], [3.628, 3.132, 5.373], [8.432, 9.107, 11.219], [8.024, 2.007, 12.333], [9.048, 1.69, 11.165], [8.77, 6.553, 19.039], [1.202, 9.896, 5.765], [1.726, 8.403, 5.286], [7.041, 5.288, 10.535], [1.096, 9.805, 7.369], [4.09, 7.516, 8.449], [7.354, 10.024, 5.286], [6.584, 4.473, 11.857], [2.122, 3.168, 10.047], [0.618, 2.766, 9.67], [10.402, 6.494, 5.552], [3.032, 10.103, 24.232], [8.289, 10.098, 24.244], [4.179, 1.35, 24.666], [1.888, 9.954, 20.53], [0.554, 5.101, 20.905], [-0.747, 3.098, 22.847], [0.366, 10.142, 19.126], [4.504, 6.602, 22.847], [4.175, 4.852, 24.661], [6.417, 5.467, 14.222], [3.028, 6.599, 24.231], [7.035, 3.098, 22.661], [4.651, 8.144, 19.176], [0.37, 1.35, 23.129], [5.852, 4.697, 20.998], [9.734, 8.38, 19.201], [6.29, 3.299, 18.701], [7.329, 6.592, 20.558], [-0.744, 10.099, 22.849], [7.03, 6.601, 22.66], [0.712, 1.36, 21.009], [8.026, 10.664, 18.938], [3.098, 1.094, 20.417], [0.365, 8.348, 23.125], [4.6, 4.772, 19.295], [-0.498, 4.955, 19.177], [5.893, 8.293, 21.008], [1.739, 1.354, 24.604], [5.23, 6.118, 15.94], [9.432, 8.344, 24.659], [2.001, 6.596, 20.604], [4.174, 8.35, 24.662], [5.265, 8.017, 17.178], [5.943, 1.491, 20.91], [6.993, 1.35, 24.622], [2.57, 4.33, 16.191], [3.029, 3.099, 24.234], [2.677, 8.51, 13.98], [1.778, 6.596, 22.642], [8.551, 1.495, 20.882], [0.366, 4.848, 23.127], [1.784, 10.11, 22.644], [0.915, 2.657, 13.581], [4.51, 10.102, 22.852], [7.356, 3.148, 20.594], [3.15, 8.372, 20.712], [1.735, 4.851, 24.6], [8.287, 3.095, 24.244], [-0.75, 6.597, 22.844], [8.956, 8.882, 17.397], [6.99, 8.35, 24.617], [5.62, 4.85, 23.143], [9.432, 4.846, 24.661], [4.364, 4.692, 17.24], [1.782, 3.097, 22.643], [3.579, 2.944, 18.99], [1.736, 8.352, 24.594], [8.322, 8.51, 20.575], [6.974, 10.146, 20.586], [1.678, 2.58, 16.116], [8.284, 6.596, 24.243], [6.116, 0.702, 17.054], [6.989, 4.849, 24.617], [7.039, 10.107, 22.661], [9.806, 1.412, 19.309], [9.436, 1.347, 24.664], [3.343, 6.439, 19.011], [5.624, 1.351, 23.146], [5.398, 7.834, 14.685], [4.509, 3.1, 22.853], [5.619, 8.351, 23.144], [9.396, 4.744, 17.026], [7.423, 7.898, 14.041], [0.403, 8.569, 12.187], [4.238, 6.417, 12.698], [7.844, 6.611, 11.011], [5.351, 9.674, 15.82], [5.876, 6.468, 19.198], [0.707, 7.76, 16.175], [4.055, 4.641, 14.729], [4.191, 8.231, 13.048], [2.778, 8.842, 18.17], [0.693, 0.31, 14.88], [6.881, 5.404, 16.89], [0.751, 6.985, 18.981], [4.918, 10.305, 13.831], [2.185, 2.814, 20.453], [8.768, 3.233, 18.903], [0.579, 8.329, 21.03], [7.778, 3.587, 13.528], [7.468, 9.691, 15.273], [9.343, 7.509, 14.361], [7.7, 3.816, 17.163], [5.023, 1.467, 18.815], [0.811, 3.034, 19.198], [1.407, 5.285, 17.457], [3.036, 4.614, 20.706], [4.926, 4.577, 13.059], [0.593, 8.889, 14.2], [8.091, 10.478, 16.937], [5.361, 10.015, 19.301], [8.453, 4.849, 20.761], [5.192, 2.589, 13.344], [9.324, 1.323, 17.114], [-0.419, 5.954, 15.468], [3.2, 6.628, 16.08], [1.319, 5.043, 14.637], [2.055, 7.283, 17.363]]}, "run_times": ["melt and quench of 2 cells with the learned potential PET-MAD, 64 runs (180 atoms): 2,372 to 5,645 s each on 4 vCPUs (AMD EPYC, Intel Xeon).", "r²SCAN relaxation, 128 runs (180 atoms): 135 to 1,018 s each on 16 vCPUs (AMD EPYC, Intel Xeon).", "HSE06 single point, 4 runs (180 atoms): 771 to 895 s each on 16 vCPUs (AMD EPYC)."]}